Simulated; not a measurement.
{"formula": "LiSrBO3", "space_group": "P2_1/c", "property": "an insulator's quasiparticle gap, as photoemission measures it", "method": {"name": "G₀W₀, starting from the crystal as relaxed in r²SCAN", "program": "dft", "settings": {"start": "HSE06"}, "as_run": ["G₀W₀ from HSE06, by the DFT code, on the structure that r²SCAN relaxed in the DFT code, with the screening's full dependence on frequency and without spin–orbit coupling or phonons."], "by_quantity": ["band gap, least direct gap: G₀W₀ from HSE06"], "in_general": "One step of many-body perturbation theory corrects a starting functional's band edges for screened exchange and correlation. Excitons, phonons and spin–orbit coupling, which usually lower absorption edges, are left out. Started from r²SCAN it averaged 0.1 eV above 24 simple solids' measured gaps, and started from HSE06 0.3, scattering by 0.2. From r²SCAN, shallow filled d levels left gaps too narrow, by 1.4 eV in CuCl and 0.5 in ZnO, probably partly because our basis is incomplete. The DFT code calculates the quasiparticle levels. Our own scripts extrapolate them in plane waves and k-points, interpolate the corrections onto the crystal's denser bands, and for heavy atoms may estimate spin–orbit coupling from its effect in r²SCAN."}, "notes": ["G₀W₀ from HSE06, by the DFT code, on the structure that r²SCAN relaxed in the DFT code, with the screening's full dependence on frequency and without spin–orbit coupling or phonons."], "caution": "Some of these results are doubtful; see the notes after them.", "structure": {"cell": {"a": 6.478, "b": 6.699, "c": 7.682, "beta": 122.64}, "sites": [["Li", "4e", 0.0915, 0.0918, 0.1937], ["Sr", "4e", 0.3347, 0.6238, 0.135], ["B", "4e", 0.2359, 0.135, 0.9256], ["O", "4e", 0.0582, 0.1123, 0.7168], ["O", "4e", 0.2574, 0.5098, 0.5621], ["O", "4e", 0.3851, 0.1997, 0.4924]], "relaxed_in": "r²SCAN", "starting_structure": "a measured one from the Crystallography Open Database"}, "values": {"band_gap_by_G₀W₀_from_HSE06_in_eV": 7.99, "least_direct_gap_by_G₀W₀_from_HSE06_in_eV": 8.26, "excess_of_the_least_direct_gap_over_the_band_gap_by_G₀W₀_from_HSE06_in_eV": 0.27}, "notes_on_the_results": {"notes": ["Band gap by G₀W₀: 7.99 eV, indirect, from the zone-boundary point k = (0.5, 0, 0) to Γ. The least direct gap is 8.26 eV, at a point near k = (0.02, 0, 0.06). Here k is in the reciprocal axes of the conventional cell.", "In HSE06, G₀W₀'s two edge states lie 6.23 eV apart. With bare exact exchange in place of HSE06's exchange and correlation they would lie 14.7 eV apart, so screening takes back 6.7 eV. The quasiparticles' weights Z are 0.82 at the top and 0.88 at the bottom.", "Convergence: 27 k-points, with the screening and the empty bands cut off at 100 eV, give an unconverged 7.29 eV. Extrapolating the mesh, from 12 and 27 points, changes that by 0.00 eV. Extrapolating the basis, by runs with harder PAW files and cutoffs of up to 260 eV on a coarser mesh, from r²SCAN, and by a remainder that is fitted to higher cutoffs in small cells, changes it by +0.70 eV. An edge lies between the mesh's points, where the correction is interpolated. The numerical error is about ±0.11 eV, mostly from the basis.", "Spin–orbit coupling changes r²SCAN's gap by under 0.02 eV."], "on_the_method": {"caveats": ["An edge lies between the mesh's points, where the correction is interpolated. The numerical error is about ±0.11 eV, mostly from the basis."], "uncertainty_of_the_calculation": {"band gap": "0.11 eV"}}}, "run_times": {"this_calculation": ["G₀W₀@HSE06 quasiparticle energies with their ground state, 2 runs (24 atoms, 705 bands, 100 eV screening cutoff): 19 s (12 k-points) and 37 s (3×3×3 k-mesh) on 16 vCPUs (AMD EPYC).", "G₀W₀@r²SCAN quasiparticle energies with their ground state, 3 runs (24 atoms, 2 k-points): from 8 s (705 bands, 100 eV screening cutoff) to 37 s (1,419 bands, 165 eV screening cutoff) on 4 vCPUs (AMD EPYC), summing to 66 s.", "G₀W₀@r²SCAN quasiparticle energies with their ground state (24 atoms, 2 k-points, 2,741 bands, 260 eV screening cutoff): 61 s on 16 vCPUs (AMD EPYC).", "r²SCAN single point with band energies (24 atoms, 36 k-points, bands at 12 k-points): 8 s on 4 vCPUs (AMD EPYC).", "r²SCAN+SOC single point with band energies (24 atoms, 36 k-points, with a search for the band edges over many further k-points): 20 s on 16 vCPUs (AMD EPYC).", "Together these used 41 vCPU-minutes."]}}